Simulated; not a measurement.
{"material": "I4/mmm Y₂BiO₂(001) on Pnma SrRuO₃(010)", "family": "joints between two conductors", "design": {"substrate": "SrRuO3", "film": "Y2BiO2", "fit": 1}, "method": "One abrupt interface between two stoichiometric slabs in vacuum, at 0 K, with the film strained to the substrate. Indices are on the axes of each space group's standard setting. Each crystal was relaxed beforehand in r²SCAN+rVV10 in VASP. The learned potential PET-MAD ranked its faces and endings, and with D3 chose the arrangement, and but for magnetic metals and some other magnets set the film's thinning and inner displacements and each slab's far face, which DFT holds as they are. r²SCAN+rVV10 in our DFT code (PAW, 480 eV, dipole correction) relaxed up to 6 Å on each side of the interface, and the same atoms of each slab alone, for up to three pairs of endings. The values are those of the pair with the highest work of separation less the cost of its two cuts, which is the potential's less what the bare slabs gain in DFT.", "check_against_measurements": {"summary": "The works were compared with published values for 30 pairs. The 6 pairs of solid elements, whose values rest on estimated surface energies, were 0.27 J/m² off (root mean square), but the 24 of a metal on a carbide, nitride or boride, mostly measured as liquid drops and then raised by 28% (the median by which the solid metals' calculated surface energies exceed their liquids' measured surface tensions), were 1.3 J/m² too high on average, and their differences hardly beat predicting none (1.15 against 1.26 J/m²). The work functions of 41 faces, nearly all of elements, were 0.31 eV off, and 0.11 eV too low on average. Works between other compounds, and the distance, are unchecked. About a fifth of the library was added after this comparison: most of its magnets, ordered alloys and semimetals, every crystal of over 24 atoms, and those with Pr, Nd or a noble gas.", "properties": {"work of separation": {"bar": "missed, with an error in a change of 1.18 J/m², against a bar of 0.45 and 1.44 for predicting no change", "least_change_taken_as_resolved": "1.45 J/m²"}, "contact potential": {"bar": "missed, with an error in a change of 0.41 eV, against a bar of 0.30 and 0.82 for predicting no change", "least_change_taken_as_resolved": "0.45 eV"}}}, "warnings": ["Nothing tests how far the two crystals would react in time, or whether this interface could be grown. Other faces, endings or oxygen contents can give very different values."], "substrate": {"formula": "SrRuO3", "space_group": "Pnma", "lattice_lengths_A": [5.531, 7.848, 5.568], "face": "(010)", "cells_in_the_ending": 1, "outer_planes_before_relaxing": "Ru₂O₂, O₂ at 0.5 Å, Sr₂O₂ at 2.2 Å", "on_the_relaxed_bare_face": "each element's outermost atom lies at a depth of 0.0 Å for O, 0.3 Å for Ru and 2.1 Å for Sr", "bare_work_function_eV": 4.78}, "film": {"formula": "Y2BiO2", "space_group": "I4/mmm", "lattice_lengths_A": [3.855, 3.855, 13.401], "face": "(001)", "cells_in_the_ending": 1, "outer_planes_before_relaxing": "Y, O₂ at 1.1 Å, Y at 2.2 Å", "on_the_relaxed_bare_face": "each element's outermost atom lies at a depth of 0.0 Å for Y, 0.9 Å for O and 4.2 Å for Bi", "note": "The lattice lengths are the unstrained crystal's, and the bare levels the strained film's.", "bare_work_function_eV": 3.93}, "fit": "2 cells of Y₂BiO₂(001) on 1 of SrRuO₃(010), with [110] along [100], in 30.8 Å² and 50 atoms; the film is strained by +2.1% and +1.5% in the plane and −1.0% along its normal", "values": {"work_of_separation_J_per_m2": 4.27, "shortest_distance_across_A": 2.36, "contact_potential_eV": -0.84}, "standard_errors": {}, "definitions": {"work_of_separation_J_per_m2": "The energy to part the interface into two relaxed slabs, with the film still strained.", "shortest_distance_across_A": "The shortest distance between an atom of the substrate and one of the film.", "contact_potential_eV": "The film's work function less the substrate's, on the bare faces that join."}, "search": ["the learned potential PET-MAD, with D3's dispersion, relaxed 32 placings of 4 pairs of endings, and has a work of separation of 4.12 J/m² for this one", "SrRuO₃ ends, before relaxing and in one cell of its face, in Ru₂O₂, O₂ at 0.5 Å, Sr₂O₂ at 2.2 Å", "Y₂BiO₂ ends, before relaxing and in one cell of its face, in Y, O₂ at 1.1 Å, Y at 2.2 Å", "in the search, ferromagnetic SrRuO₃ kept its bulk's structure throughout"], "other_endings": [], "bonding": "shortest distance across 2.36 Å (Y–O, the film's atom first); contacts within 1.17 times their covalent radii and 0.7 Å of both atoms' shortest: Y–O 19.5 per nm² at 2.36–2.68 Å", "structure": {"cell_A": [[5.532, 0.0, 0.0], [0.0, 5.568, 0.0], [0.0, 0.0, 35.84]], "symbols": "Sr Sr O O O O Ru Ru O O Sr Sr O O O O Ru Ru O O Sr Sr O O O O Ru Ru O O Bi Y O O Y Bi Y O O Y Bi Y O O Y Bi Y O O Y", "substrate_atoms": 30, "positions_from_the_learned_potential_A": [[5.41, 2.77, 6.51], [2.64, 0.02, 6.51], [2.79, 3.09, 6.51], [0.02, 5.26, 6.51], [3.99, 1.23, 8.25], [1.22, 1.55, 8.25], [0.0, 0.0, 8.47], [2.77, 2.78, 8.47], [1.54, 4.34, 8.7], [4.31, 4.01, 8.7], [0.12, 2.8, 10.44], [2.89, 5.55, 10.44], [2.75, 2.48, 10.44], [5.51, 0.31, 10.44], [4.31, 4.01, 12.17], [1.54, 4.34, 12.17], [2.77, 2.78, 12.4], [0.0, 0.0, 12.4], [1.22, 1.55, 12.62], [3.99, 1.23, 12.62], [5.41, 2.77, 14.36], [2.64, 0.02, 14.36], [2.79, 3.09, 14.36], [0.02, 5.26, 14.36], [3.99, 1.23, 16.1], [1.22, 1.55, 16.1], [0.0, 0.0, 16.32], [2.77, 2.78, 16.32], [1.54, 4.34, 16.55], [4.31, 4.01, 16.55], [2.97, 2.78, 29.33], [2.97, 5.55, 26.87], [4.36, 4.16, 25.79], [1.59, 4.16, 25.79], [2.97, 2.77, 24.72], [2.97, 5.55, 22.53], [2.98, 2.74, 20.26], [1.59, 4.15, 19.29], [4.35, 4.18, 19.29], [2.97, 5.49, 18.06], [0.2, 5.56, 29.33], [0.21, 2.77, 26.87], [1.59, 1.38, 25.79], [4.36, 1.38, 25.79], [0.2, 5.55, 24.72], [0.21, 2.77, 22.53], [0.21, 0.03, 20.25], [4.38, 1.39, 19.11], [1.61, 1.37, 19.11], [0.21, 2.85, 18.06]], "relaxed_positions_A": [[5.41, 2.77, 6.51], [2.64, 0.02, 6.51], [2.79, 3.09, 6.51], [0.02, 5.26, 6.51], [3.99, 1.23, 8.25], [1.22, 1.55, 8.25], [0.0, 0.0, 8.47], [2.77, 2.78, 8.47], [1.54, 4.34, 8.7], [4.31, 4.01, 8.7], [0.12, 2.8, 10.44], [2.89, 5.55, 10.44], [2.75, 2.48, 10.44], [5.51, 0.31, 10.44], [4.32, 3.99, 12.18], [1.56, 4.36, 12.18], [2.76, 2.79, 12.4], [-0.01, -0.0, 12.4], [1.19, 1.58, 12.64], [3.95, 1.21, 12.64], [5.38, 2.76, 14.38], [2.62, 0.02, 14.38], [2.76, 3.04, 14.34], [-0.0, 5.32, 14.34], [3.84, 1.09, 16.45], [1.08, 1.69, 16.44], [0.0, 0.01, 16.47], [2.77, 2.78, 16.47], [1.64, 4.45, 16.72], [4.41, 3.9, 16.72], [2.98, 2.79, 29.69], [2.99, 5.56, 27.23], [4.37, 4.17, 26.15], [1.61, 4.17, 26.15], [2.99, 2.78, 25.08], [2.99, 5.56, 22.89], [3.0, 2.75, 20.52], [1.6, 4.15, 19.55], [4.36, 4.19, 19.55], [3.0, 5.5, 18.35], [0.22, 5.57, 29.69], [0.22, 2.78, 27.23], [1.61, 1.39, 26.15], [4.37, 1.39, 26.15], [0.22, 5.56, 25.08], [0.22, 2.78, 22.89], [0.23, 0.03, 20.52], [4.4, 1.41, 19.44], [1.63, 1.37, 19.44], [0.23, 2.85, 18.35]], "largest_force_eV_per_A": 0.079}, "run_times": ["structure search with the learned potential PET-MAD and D3 (50 atoms): 103 s on 16 vCPUs (AMD EPYC).", "r²SCAN+rVV10 relaxation of a slab in our DFT code, 2 runs (30 to 50 atoms): 76 to 529 s each on 16 vCPUs (AMD EPYC).", "r²SCAN+rVV10 single point of a slab in our DFT code, 2 runs (30 to 50 atoms): 82 to 144 s each on 16 vCPUs (AMD EPYC, Intel Xeon).", "r²SCAN+rVV10 relaxation of a slab in our DFT code (20 atoms): 43 s on 16 vCPUs (AMD EPYC).", "r²SCAN+rVV10 single point of a slab in our DFT code (20 atoms): 44 s on 16 vCPUs (AMD EPYC)."]}